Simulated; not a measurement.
{"formula": "ZnFeGeO4", "space_group": "P4_122", "property": "altermagnetism and spin splitting", "method": {"name": "r²SCAN+U (U = 2.5 eV on Fe)", "program": "dft", "known_error": "Its classing of a given order agreed with a second analysis for all 137 antiferromagnets in our tests, so it is as sure as the calculated order and structure."}, "notes": ["The remaining notes are on the crystal's structure and ground state.", "In our tests on oxides, the gap in r²SCAN with a U missed measured ones by 0.5 eV on average, and was about as often too wide as too narrow.", "r²SCAN+U can choose the wrong magnetic order, or give one to a crystal that really has none."], "structure": {"cell": {"a": 6.018, "c": 8.158}, "sites": [["Zn", "4c", 0.2525, 0.2525, 0.375], ["Fe", "4a", 0, 0.2458, 0], ["Ge", "4b", 0.5, 0.2487, 0], ["O", "8d", 0.0327, 0.2754, 0.7446], ["O", "8d", 0.2737, 0.4793, 0.9826]], "relaxed_in": "r²SCAN+U (U = 2.5 eV on Fe)", "starting_structure": "a calculated one from the Open Quantum Materials Database"}, "values": {"is_altermagnet": false, "largest_spin_moment_within_a_sphere_μB": 3.45, "best_other_order_less_best_altermagnet_meV_per_magnetic_atom": -2.4}, "ground_state": {"method": "r²SCAN+U", "program": "dft", "energy_above_hull_meV_per_atom": 6, "magnetic_order": "antiferromagnetic"}, "notes_on_the_results": {"notes": ["In the calculated order, spins are opposed in all of the Fe–Fe pairs at 2.92 Å. The real crystal's pattern can be another.", "It isn't an altermagnet, since a translation takes one spin's atoms to the other's, which makes the two spins' bands the same at every k-point. Of the orders that were searched, the best altermagnet lies 2.4 meV per Fe higher. That compares the best order of each sort on the structure and k-points of the search's rougher runs, and so leaves out what each gains by relaxing."]}}